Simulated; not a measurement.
{"material": "4 layers of GaS, stacked as AbbA CaaC AbbA BaaB", "series": ["4 layers of GaS: the stacking changes"], "method": "Plane-wave PAW DFT in VASP, with static nuclei and a dipole correction, for a free-standing stack. It's relaxed in r²SCAN+rVV10 at 480 eV and 12×12 k-points, and again in each of rev-vdW-DF2, optB86b-vdW and LDA, on that method's own lattice. The lattice is the lone layer's. HSE06-D3(BJ) gives single points on the r²SCAN+rVV10 structures, at 350 eV and 6×6 k-points. Levels are generalised Kohn–Sham ones, on the mesh and the lines of symmetry, or for HSE06 on its mesh and at the main method's edges and valleys. Spin–orbit coupling is left out unless it's named, and starts with spin were tried in r²SCAN+rVV10. Each layer's type of structure is assumed, and it may never have been made in that form. The stacking is chosen, and keeps its threefold symmetry. It needn't be the lowest. The FFT grids are set by hand, so that compared runs share them, and VASP warns wherever one is under its accurate size.", "definitions": "A stacking's letters are its planes' sites from the bottom, with capitals for the anions and a space between layers. Two layers are parallel if the sites run the same way from the first plane of each to its second. The binding energy is against the layers alone on the same lattice, per area of one interface, and a spacing is between the facing planes of atoms. The potential's step is the electrostatic potential in the vacuum above less that below, and so is positive where the dipole points up. An electron's vacuum level is that much higher below than above. The polarisation is the dipole per area, which is ε₀ times the step. The moved electrons are those that cross the middle of a gap as the layers are put together.", "known_errors": ["Against measurements, r²SCAN+rVV10's mean absolute error, as a share of their mean, is 16% for the steps of BN's and four dichalcogenides' parallel stacks of 2 to 6 layers (chiefly Wang et al., arXiv:2108.07659, and Cao et al., arXiv:2407.20303; 14 values, mostly too low; 18% in changes between like cases, with 13 of 16 the right way; mark met); 0.3% for hexagonal layers' lattice constants, against their bulk crystals' (11 values, mostly too high; 2.2% in changes between like cases, with 53 of 53 the right way; mark met); 1.6% for the distances between layers' middles, against their bulk crystals' (13 values, mostly too high; 3.4% in changes between like cases, with 67 of 67 the right way; mark met). The marks are our own, and were set beforehand.", "r²SCAN+rVV10's steps are 10% off measured ones in bilayers and 20% in thicker stacks, for BN and dichalcogenides. It puts MoS₂'s above those of WS₂, MoSe₂ and WSe₂, where the one study of all four puts it lowest.", "The LDA has no long-range dispersion. Its binding energies in an early sample of bilayers differ from r²SCAN+rVV10's by 34% (144 cases, mostly below, and 50% at worst).", "Band edges and gaps weren't checked against measurements. These methods' gaps, HSE06's included, are usually under a free layer's quasiparticle gap."], "layers": [{"layer": "GaS", "structure": "of GaSe's type", "r²SCAN+rVV10": {"own_lattice_constant_A": 3.576, "strain_percent": 0.0, "size_of_its_own_step_V": 0.0}}], "each_layer_against_the_one_below": ["parallel", "parallel", "antiparallel"], "lattice_constant_A": {"r²SCAN+rVV10": 3.576, "rev-vdW-DF2": 3.6, "optB86b-vdW": 3.592, "LDA": 3.532}, "binding_energy_meV_per_A2": {"r²SCAN+rVV10": 15.58, "LDA": 8.46}, "spacings_from_the_bottom_A": {"r²SCAN+rVV10": [3.186, 3.181, 3.208], "rev-vdW-DF2": [3.133, 3.125, 3.162], "optB86b-vdW": [3.126, 3.121, 3.158], "LDA": [3.01, 3.007, 3.058]}, "potential's_step_mV": {"r²SCAN+rVV10": -0.5, "rev-vdW-DF2": -0.8, "optB86b-vdW": 0.3, "LDA": -0.4, "HSE06-D3(BJ)": -0.4}, "methods_agree_on_its_sign": "too small to tell", "polarisation_pC_per_m": {"r²SCAN+rVV10": -0.004, "rev-vdW-DF2": -0.007, "optB86b-vdW": 0.003, "LDA": -0.004, "HSE06-D3(BJ)": -0.004}, "rise_of_the_mean_potential_at_the_atoms_from_each_layer_to_the_next_mV": {"r²SCAN+rVV10": [16.9, -10.6, -6.1], "rev-vdW-DF2": [22.8, -16.0, -7.1], "rev-vdW-DF2 with spin–orbit coupling": [22.9, -16.0, -7.1], "optB86b-vdW": [22.5, -15.3, -6.9], "LDA": [30.2, -24.3, -5.6], "HSE06": [13.9, -6.9, -7.1]}, "electrons_moved_up_across_each_gap_1e12_per_cm2": {"r²SCAN+rVV10": [-0.55, 0.53, 0.02]}, "gap_eV": {"r²SCAN+rVV10": 2.08, "rev-vdW-DF2": 1.754, "rev-vdW-DF2 with spin–orbit coupling": 1.752, "optB86b-vdW": 1.798, "LDA": 1.606, "HSE06": 2.552}, "valence_and_conduction_edges_against_the_vacuum_above_eV": {"r²SCAN+rVV10": [-5.972, -3.892], "rev-vdW-DF2": [-5.929, -4.176], "rev-vdW-DF2 with spin–orbit coupling": [-5.927, -4.175], "optB86b-vdW": [-5.901, -4.103], "LDA": [-5.815, -4.209], "HSE06": [-6.275, -3.723]}, "their_places": {"r²SCAN+rVV10": ["0.03 of the way from Γ to K, with 14%, 37%, 36% and 13% on the layers from the bottom", "M, with 5%, 30%, 45% and 21% on the layers from the bottom"], "rev-vdW-DF2 with spin–orbit coupling": ["0.07 of the way from Γ to K, with 14%, 37%, 36% and 13% on the layers from the bottom", "Γ, with 20%, 32%, 30% and 18% on the layers from the bottom"], "HSE06": ["Γ, with 14%, 38%, 36% and 12% on the layers from the bottom", "M, with 4%, 26%, 46% and 24% on the layers from the bottom"]}, "r²SCAN+rVV10_structure": {"cell_A": [[3.0972, -1.7882, 0.0], [3.0972, 1.7882, 0.0], [0.0, 0.0, 42.0]], "fractional_positions": {"S": "0.0000 0.0000 0.1676; 0.0000 0.0000 0.2769; 0.6667 0.6667 0.3528; 0.6667 0.6667 0.4620; 0.0000 0.0000 0.5377; 0.0000 0.0000 0.6470; 0.3333 0.3333 0.7234; 0.3333 0.3333 0.8326", "Ga": "0.3333 0.3333 0.1933; 0.3333 0.3333 0.2513; 0.0000 0.0000 0.3784; 0.0000 0.0000 0.4364; 0.3333 0.3333 0.5633; 0.3333 0.3333 0.6214; 0.0000 0.0000 0.7490; 0.0000 0.0000 0.8070"}}, "run_times": ["r²SCAN+rVV10 relaxation in VASP, 2 runs (4 atoms): 421 to 464 s each on 8 vCPUs (AMD EPYC).", "r²SCAN+rVV10 relaxation in VASP (16 atoms): 1,090 s on 32 vCPUs (AMD EPYC).", "r²SCAN+rVV10 relaxation in VASP (4 atoms): 190 s on 16 vCPUs (Intel Xeon).", "r²SCAN+rVV10 single point and bands in VASP (16 atoms): 704 s on 32 vCPUs (AMD EPYC).", "rev-vdW-DF2 relaxation in VASP, 2 runs (4 atoms): 139 to 238 s each on 8 vCPUs (Intel Xeon).", "rev-vdW-DF2 relaxation in VASP (16 atoms): 1,934 s on 16 vCPUs (AMD EPYC).", "rev-vdW-DF2 single point and bands in VASP (16 atoms): 392 s on 32 vCPUs (AMD EPYC).", "rev-vdW-DF2 single point and bands with spin–orbit coupling in VASP (16 atoms): 1,744 s on 32 vCPUs (Intel Xeon).", "optB86b-vdW relaxation in VASP, 2 runs (4 atoms): 146 to 241 s each on 8 vCPUs (AMD EPYC, Intel Xeon).", "optB86b-vdW relaxation in VASP (16 atoms): 1,305 s on 16 vCPUs (AMD EPYC).", "optB86b-vdW single point and bands in VASP (16 atoms): 324 s on 32 vCPUs (AMD EPYC).", "LDA relaxation in VASP, 2 runs (4 atoms): 76 to 93 s each on 8 vCPUs (Intel Xeon).", "LDA relaxation in VASP (16 atoms): 618 s on 16 vCPUs (Intel Xeon).", "LDA single point and bands in VASP (16 atoms): 337 s on 32 vCPUs (AMD EPYC).", "r²SCAN+rVV10 single points with spin in VASP (16 atoms): 1,611 s on 32 vCPUs (AMD EPYC).", "r²SCAN+rVV10 single points of the layers, together and alone, in VASP (16 atoms): 1,026 s on 32 vCPUs (Intel Xeon).", "HSE06-D3(BJ) single point in VASP (16 atoms): 1,749 s on 32 vCPUs (AMD EPYC)."]}